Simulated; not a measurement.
{"formula": "C10H13CuN3O7", "space_group": "P-1", "property": "relaxed structure and formation energy", "method": {"name": "r²SCAN+rVV10", "program": "dft", "known_error": "On molecular and organic crystals with hydrogen in our tests, none with a Hubbard U, it put 14 formation energies 0.1 eV per atom below their measured enthalpies, and made volumes 5% too small, on average. Its competing phases and elements may have used any of our builds. Put on one zero, their energies agreed within 0.13 meV per atom in nine of ten, but about one magnetic run in fifty ended in another state."}, "notes": ["The hull is built from a list of measured and predicted phases of these elements, in the same method. Most of those were relaxed by a learned potential and then loosely by DFT, which in a few left the potential's cell as it was.", "In our tests the cohesive energies of 22 transition metals missed by 0.4 eV per atom on average, and a compound carries its elements' errors in proportion.", "The formation energy leaves out zero-point energy, which matters with so much hydrogen, and in our tests those of compounds rich in N–H bonds lay 0.06 to 0.19 eV per atom below their measured enthalpies.", "The cohesive energy is relative to free atoms, and not to free molecules.", "An organic compound can lie far above the hull and still keep, since its bonds change only over high barriers.", "The groups are judged by their atoms' distances, and leave out bonds to metals.", "A label such as N1 counts that element's sites, in the structure's order.", "The formation energy is relative to N₂ molecules, H₂ molecules, fcc Cu, graphite and O₂ molecules.", "Our list of phases has no other structure of this formula, so none was compared.", "r²SCAN binds monovalent Cu in oxides too weakly against divalent Cu and the metal, by about 0.1 eV for each Cu atom in our test against measurement. So it makes Cu₂O unstable against CuO and Cu, though the real one is stable.", "Without a U, the gap in r²SCAN+rVV10 of a compound with moments on an open d shell can be several times too narrow.", "r²SCAN+rVV10 can choose the wrong magnetic order, or give one to a crystal that really has none."], "caution": "Some of these results are doubtful; see the notes after them.", "values": {"formation_energy_eV_per_atom": -0.524, "energy_above_hull_meV_per_atom": 161, "cohesive_energy_eV_per_atom": 4.82, "band_gap_eV": 1.95, "gap_is_direct": false, "least_direct_gap_eV": 2.07, "density_g_per_cm3": 1.89, "volume_Å3_per_atom": 9.08, "magnetic_order": "ferromagnetic", "kind_of_order_is_decided_in_this_method": false, "net_moment_μB_per_formula_unit": 1.0, "covalent_groups_of_non_metals_per_formula_unit": {"C8H7N3": 1, "H2O": 3, "C2O4": 1}, "dimensions_of_bonding": 0, "is_polar": false, "nearest_neighbours_Å": {"H–O": 0.97, "N–H": 1.04, "H–C": 1.08, "C–O": 1.23, "N–C": 1.33, "N–Cu": 1.96}, "neighbours": {"N1": "1 H at 1.04 Å and 2 C at 1.35 and 1.36 Å (C–N–C 108°)", "N2 and N3": "2 C at 1.33 to 1.36 Å (107 to 119° apart) and 1 Cu at 1.96 to 2.00 Å", "H1": "1 N at 1.04 Å, facing 1 O at 1.74 Å (N–H···O 165°)", "H2, H3, H7, H8, H10 and H11": "1 C at 1.08 to 1.09 Å", "H4, H5, H6 and H12": "1 O at 0.97 to 0.98 Å, facing 1 O at 1.77 to 1.91 Å (O–H···O 157 to 171°)", "H9 and H13": "1 O at 0.99 to 1.00 Å, facing 1 O at 1.64 to 1.69 Å (O–H···O 167 to 177°)", "Cu": "2 N at 1.96 and 2.00 Å and 3 O (1 at 1.96, 1 at 1.97 and 1 at 2.26 Å) [CuN₂O₃ square pyramid]", "C1 and C5": "2 O at 1.23 to 1.28 Å (124 to 127° apart) and 1 C at 1.55 Å", "C2, C3 and C8": "1 H at 1.08 Å, 1 N at 1.33 to 1.36 Å and 1 C at 1.38 to 1.39 Å (N–C–C 107 to 122°)", "C4": "2 N at 1.34 and 1.35 Å and 1 C at 1.44 Å", "C6": "1 N at 1.35 Å and 2 C at 1.39 and 1.44 Å", "C7, C9 and C10": "1 H at 1.08 to 1.09 Å and 2 C at 1.39 Å (C–C–C 118 to 119°)", "O1 and O4": "1 C at 1.28 Å and 1 Cu at 1.96 to 1.97 Å (C–O–Cu 113°)", "O2 and O3": "1 C at 1.23 Å", "O5 and O6": "2 H at 0.98 to 0.99 Å (105 to 108° apart)", "O7": "2 H at 0.97 and 1.00 Å (109° apart) and 1 Cu at 2.26 Å"}, "lowest_mixture_of_other_formulas": [{"formula": "NH4HCO3", "space_group": "Pccn", "share_of_atoms": 0.588, "formation_energy_eV_per_atom": -0.965, "structure_is_from": "the Materials Project"}, {"formula": "C", "share_of_atoms": 0.221}, {"formula": "NH4CH2O2N", "space_group": "Ibam", "share_of_atoms": 0.162, "formation_energy_eV_per_atom": -0.731, "structure_is_from": "the Materials Project"}, {"formula": "Cu", "share_of_atoms": 0.029}], "energy_above_that_mixture_meV_per_atom": 161}, "structure": {"cell": {"a": 6.865, "b": 9.575, "c": 10.082, "alpha": 79.51, "beta": 81.12, "gamma": 72.33}, "sites": [["N", "2i", 0.076, 0.1921, 0.0398], ["N", "2i", 0.0775, 0.2141, 0.8187], ["N", "2i", 0.3035, 0.9462, 0.7873], ["H", "2i", 0.102, 0.1467, 0.1394], ["H", "2i", 0.0978, 0.5588, 0.2134], ["H", "2i", 0.1054, 0.5895, 0.9318], ["H", "2i", 0.179, 0.553, 0.4369], ["H", "2i", 0.2754, 0.5218, 0.6985], ["H", "2i", 0.3105, 0.3857, 0.4632], ["H", "2i", 0.3343, 0.8961, 0.1243], ["H", "2i", 0.3883, 0.3998, 0.171], ["H", "2i", 0.4247, 0.2946, 0.643], ["H", "2i", 0.4412, 0.7973, 0.6538], ["H", "2i", 0.4435, 0.3491, 0.9282], ["H", "2i", 0.4437, 0.8458, 0.4302], ["H", "2i", 0.5156, 0.4754, 0.6756], ["Cu", "2i", 0.1645, 0.1168, 0.6558], ["C", "2i", 0.0093, 0.234, 0.4123], ["C", "2i", 0.0313, 0.653, 0.1413], ["C", "2i", 0.0339, 0.6662, 0.0029], ["C", "2i", 0.1429, 0.1225, 0.9297], ["C", "2i", 0.1536, 0.0776, 0.396], ["C", "2i", 0.2729, 0.9745, 0.9169], ["C", "2i", 0.3623, 0.8703, 0.0215], ["C", "2i", 0.4226, 0.8143, 0.7588], ["C", "2i", 0.4827, 0.295, 0.1422], ["C", "2i", 0.4863, 0.7334, 0.9908], ["O", "2i", 0.0156, 0.733, 0.4675], ["O", "2i", 0.0702, 0.6871, 0.687], ["O", "2i", 0.1825, 0.0308, 0.2863], ["O", "2i", 0.2344, 0.0036, 0.5029], ["O", "2i", 0.2727, 0.471, 0.3932], ["O", "2i", 0.3973, 0.4387, 0.718], ["O", "2i", 0.4203, 0.2236, 0.583]], "relaxed_in": "r²SCAN+rVV10", "before_relaxation": {"source": "a measured one from the Crystallography Open Database", "space_group": "P-1", "cell": {"a": 7.094, "b": 9.828, "c": 10.12, "alpha": 80.23, "beta": 81.31, "gamma": 71.64}, "sites": [["N", "2i", 0.0689, 0.194, 0.0405], ["N", "2i", 0.072, 0.2149, 0.8197], ["N", "2i", 0.3011, 0.9528, 0.7865], ["H", "2i", 0.0918, 0.1561, 0.1239], ["H", "2i", 0.1035, 0.5713, 0.1947], ["H", "2i", 0.1081, 0.5943, 0.9448], ["H", "2i", 0.194, 0.5497, 0.4154], ["H", "2i", 0.2914, 0.5144, 0.6985], ["H", "2i", 0.3055, 0.4037, 0.4569], ["H", "2i", 0.3312, 0.9013, 0.1102], ["H", "2i", 0.3965, 0.3717, 0.1676], ["H", "2i", 0.4227, 0.2824, 0.638], ["H", "2i", 0.4442, 0.8033, 0.6673], ["H", "2i", 0.4544, 0.3242, 0.9429], ["H", "2i", 0.4601, 0.8432, 0.42], ["H", "2i", 0.4812, 0.4763, 0.6804], ["Cu", "2i", 0.1624, 0.1194, 0.6545], ["C", "2i", 0.01, 0.2331, 0.4132], ["C", "2i", 0.039, 0.6556, 0.1382], ["C", "2i", 0.042, 0.6677, 0.0005], ["C", "2i", 0.1368, 0.1263, 0.9299], ["C", "2i", 0.1484, 0.0787, 0.3965], ["C", "2i", 0.2682, 0.9803, 0.9167], ["C", "2i", 0.3564, 0.8799, 0.0199], ["C", "2i", 0.4224, 0.8234, 0.7579], ["C", "2i", 0.4832, 0.2816, 0.1444], ["C", "2i", 0.4828, 0.7468, 0.9883], ["O", "2i", 0.0094, 0.732, 0.4676], ["O", "2i", 0.0699, 0.6909, 0.6846], ["O", "2i", 0.1716, 0.0315, 0.2878], ["O", "2i", 0.2323, 0.0074, 0.5018], ["O", "2i", 0.2779, 0.4729, 0.3946], ["O", "2i", 0.3935, 0.4416, 0.7214], ["O", "2i", 0.4215, 0.2165, 0.5903]]}}, "measured": ["Measured at 153 K: a = 7.094 Å, b = 9.828 Å, c = 10.120 Å, α = 80.23°, β = 81.31° and γ = 71.64° (New J. Chem., 2003; COD 7050557). The relaxed volume is 5.9% smaller. In the measured cell, the relaxed fractional coordinates put every atom but H within 0.13 Å of its measured place, and every H within 0.28 Å. A measured place of H is often rough, above all where it was found with X-rays, which hardly see H and put it too near the atom that it is bonded to."], "notes_on_the_results": {"notes": ["DFT reaches this structure both by itself and after a learned potential has taken the relaxation's first steps. No distortion of lower symmetry was looked for, except any that an order of spins or orbitals brings, so the crystal may be unstable against one.", "The lowest orders that were compared lie within 1 meV per magnetic atom of each other, so in this method the crystal would order only below about 10 K, if at all, unless other pairs of spins couple more strongly.", "Its volume ends 6% smaller than in the measured structure from which it began. The calculation leaves out thermal and zero-point expansion.", "The strongest bonds, judged by their lengths, form separate CuC₁₀O₅N₃H₉ and H₂O groups, and the shortest contact between those is H–O at 1.64 Å. Between atoms other than H it is O–O at 2.62 Å.", "The magnetic order is undecided, since the lowest states are too close to rank with confidence.", "The band gap runs from the top of the valence bands at the zone-boundary point k = (0.5, 0, 0) in the majority spin to the bottom of the conduction bands at the zone-boundary point k = (0.5, 0.5, 0) in the other. The least direct gap within one spin lies at a point near k = (0.24, 0.52, −0.23). Here k is in the reciprocal axes of the conventional cell."]}, "run_times": {"relaxation_and_ground_state": ["The learned potential PET-MAD, first guess at the structure, which DFT may not use (68 atoms): 35 s on 4 vCPUs (AMD EPYC).", "r²SCAN+rVV10 single point, 24 runs: from 5 s (68 atoms, 12 k-points, light settings) to 30 s (68 atoms, 12 k-points, spin-polarised, light settings) on 16 vCPUs, summing to 7.8 min.", "r²SCAN+rVV10 relaxation, 5 runs (68 atoms, spin-polarised): from 32 s (18 k-points, 2 steps) to 2.7 min (72 k-points, 2 steps) on 16 vCPUs, summing to 6.5 min.", "r²SCAN+rVV10 single point with band energies, 2 runs (68 atoms, 72 k-points, spin-polarised): 55 s (bands at 79 k-points) and 86 s (bands at 52 k-points) on 16 vCPUs.", "Together these used 4.5 vCPU-hours."]}}